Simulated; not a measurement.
{"formula": "Fr2Li2P2Se6", "space_group": "C2/m", "property": "electric field gradients and quadrupole couplings", "method": {"name": "r²SCAN+rVV10", "program": "dft", "known_error": "In our tests on 74 crystals, 83 quadrupole couplings of various elements lay typically 10% from the measured ones, and within 25% four times in five, though small ones can be far off."}, "notes": ["The gradients are for atoms at rest. Vzz is the tensor's principal value of largest size. A coupling is the size of eQVzz/h, for the isotope's tabulated quadrupole moment Q (Stone, IAEA, INDC(NDS)-0833, 2021). A site's number counts its element's sites in the structure's order.", "We haven't compared a gradient at Fr with measurement, so the known error doesn't cover it.", "The values leave out spin–orbit coupling.", "The remaining notes are on the crystal's structure and ground state.", "Nearly all the compounds of Fr from which the hull is built are copies of like elements' compounds, so a missing competing phase is likelier than usual.", "The gap in r²SCAN+rVV10 is typically 20 to 30% too narrow, by our tests."], "caution": "Some of these results are doubtful; see the notes after them.", "structure": {"cell": {"a": 13.22, "b": 7.636, "c": 7.353, "beta": 99.69}, "sites": [["Fr", "4i", 0.1587, 0, 0.3302], ["Li", "4g", 0, 0.3154, 0], ["P", "4i", 0.4806, 0, 0.3432], ["Se", "4i", 0.374, 0, 0.7637], ["Se", "8j", 0.103, 0.2571, 0.7383]], "relaxed_in": "r²SCAN+rVV10", "starting_structure": "a guess, made by putting other elements into another crystal's structure, with its cell estimated from like compounds, by learned potentials and a fit to DFT's volumes"}, "values": {"sites": {"Fr": {"Vzz_1e21_V_per_m2": 18.6, "asymmetry": 0.3}, "Li": {"Vzz_1e21_V_per_m2": 0.157, "asymmetry": 0.8, "Vzz_axis": "along b (towards a neighbouring Li)", "isotope": "7Li", "quadrupole_coupling_size_MHz": 0.152, "highest_NQR_line_MHz": 0.084}, "P": {"Vzz_1e21_V_per_m2": 0.34, "asymmetry": 0.21}, "Se1": {"Vzz_1e21_V_per_m2": 46.4, "asymmetry": 0.26}, "Se2": {"Vzz_1e21_V_per_m2": 48.5, "asymmetry": 0.19}}}, "ground_state": {"method": "r²SCAN+rVV10", "program": "dft", "energy_above_hull_meV_per_atom": 12, "magnetic_order": "none"}, "notes_on_the_results": {"notes": ["Where the asymmetry is near 1, Vzz's sign and axis say little."]}, "run_times": {"this_property": ["r²SCAN+rVV10 single point with electric field gradients (12 atoms, 5×5×5 k-mesh): 37 s on 16 vCPUs (Intel Xeon)."]}}